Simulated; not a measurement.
{"film": "amorphous SiBCN with 8% H", "guest": "Li", "method": "Plane-wave PAW DFT in our DFT code, at Γ, in fixed periodic cells with one added atom of the guest. Many starts were proposed by a learned potential, and r²SCAN found every structure here, with a cutoff of 330 eV, coarse grids and a held total spin. Energies are single points at those structures, with a free spin and the program's search for lower electronic states, in r²SCAN, r²SCAN+rVV10 and PBEsol at 570 eV, and in HSE06 and DD-PBE0 at 510 eV. (The cutoffs are smooth, and the program's warnings quote their upper ends, 10% higher.) Another method may prefer another site, spin or path than r²SCAN's. DD-PBE0 is PBE0 with 1/ε∞ of exact exchange, here 0.27. A full shell with a wide gap was tested for a magnetic state only in r²SCAN. There is no spin–orbit coupling, and no thermal or zero-point term. A cell's highest filled and lowest empty Kohn–Sham levels are given where they lie at the guest, shifted for its images, which can put them outside the gap.", "cells": "The film is modelled by 5 periodic cells, with no surface, which were chosen from 12 for a low energy and a wide gap. Each was built from chosen groups, with no dangling bond, by Wooten, Winer and Weaire's bond switching on our own rough springs, at a chosen 2.3 g/cm³, so its chemistry is assumed, and a deposited film has more defects. The learned potential PET-MAD-S 1.6 then relaxed each, with or without a brief anneal, and kept whichever of 20 or more local disturbances lowered it, and r²SCAN+rVV10 relaxed it to zero stress. This record uses 3 of them. Once relaxed, the first has a threefold Si, a twofold B and two threefold C, and the second a twofold N.", "check_against_measurements": "We found no measured energy of solution or charge level to check these against. Ten ions' bonds in silica, two silicate glasses and As₂Se₃ were a mean of 3.7% from those in X-ray absorption, and mostly too long, which missed our mark of 3%. The measured ions have compensating charges nearby, which these lack, and six are in a glass of another composition.", "known_errors": "Cells scatter by a median 0.14 eV, and in 10 trials another seed's first search moved the stablest energy by a mean of 0.15 eV (each about 6% of a typical one), and at worst by 0.65 eV. In cells four times as large, 9 energies at charge +1 moved by a mean of 0.02 eV (about 1%), 16 at +2 by 0.10 eV (2%), and 10 at higher charges by 0.25 eV (5%), and at worst by 0.53 eV. About a tenth of charged sites have a potential that is centred away from the guest, and can be further off. VASP's r²SCAN, at the same structures, differed from 21 energies of solution by a mean of 0.04 eV (1.5%). A search twice as hard found a site over 0.1 eV lower for 16 of 81 charges, and ended that much higher for 3. Real films have rarer and deeper sites, and other defects, than a few small cells do, and their density may differ.", "film_alone": {"atoms_in_a_cell": {"Si": 28, "B": 24, "N": 54, "C": 8, "H": 10}, "density_g_per_cm3": 2.4, "r²SCAN_permittivity_at_Γ_as_a_median_of_three_cells": {"static": 6.78, "optical": 3.76}, "gap_at_Γ_eV": {"r²SCAN": 2.57, "r²SCAN+rVV10": 2.55, "PBEsol": 2.1, "HSE06": 3.32, "DD-PBE0": 4.23}, "flaws_summed_over_these_cells": {"Si with 3 bonds": 1, "Si with 5 bonds": 1, "B with 2 bonds": 1, "N with 4 bonds": 4, "C with 3 bonds": 2, "N with 2 bonds": 1, "B with 4 bonds": 2}}, "definitions": "An energy of solution is that of moving one atom from its own crystal (bcc Li, relaxed in each semilocal method on a dense mesh), or from the vacuum, to the lowest site found in a cell. Any electrons go to or from the middle of that method's gap. A real contact sets another Fermi level, and each eV higher adds the charge × 1 eV, so a negative energy needn't mean that the metal dissolves. A charge is the whole cell's, and needn't be the guest's oxidation state. Its images are corrected by Kumagai and Oba's scheme. Charges from 0 to +1 were tried. A learned potential relaxed over 100 starts in a cell, in its voids and its bonds, and at each charge r²SCAN relaxed the lowest few and some others. The guest replaces no atom, so a slow reaction with the film could end lower. A charge has values only if r²SCAN leaves no loose electron, hole or spin in the film in at least half of the cells, though the film's own bonds may take up or give a pair of electrons. A level under 0 or over the gap lies in a band. Two of the film's atoms count as bonded up to 0.33 Å over their covalent radii's sum, unless both are Si, Ge, B or P and they share two or more N, O or C neighbours. A bond is listed as broken or made only if their distance also changes by over 0.5 Å, and a metal's contacts with metals, Si or Ge aren't listed.", "stablest_charge_at_mid-gap": {"r²SCAN": "+1", "r²SCAN+rVV10": "+1", "PBEsol": "+1", "HSE06": "+1", "DD-PBE0": "+1"}, "its_mean_energy_of_solution_eV": {"from_its_crystal": {"r²SCAN": -1.41, "r²SCAN+rVV10": -1.48, "PBEsol": -1.64}, "from_the_free_atom": {"r²SCAN": -2.99, "r²SCAN+rVV10": -3.1, "PBEsol": -3.32, "HSE06": -3.18, "DD-PBE0": -3.19}}, "references'_moments_μB": {"the_free_atom": 1.0}, "methods_agree_on": {"the_sign_from_its_crystal": true, "the_sign_from_the_free_atom": true}, "by_charge": {"+1": {"mean_from_its_crystal_eV": {"r²SCAN": -1.41, "r²SCAN+rVV10": -1.48, "PBEsol": -1.64}, "mean_from_the_free_atom_eV": {"r²SCAN": -2.99, "r²SCAN+rVV10": -3.1, "PBEsol": -3.32, "HSE06": -3.18, "DD-PBE0": -3.19}, "r²SCAN_lowest_sites": {"cell 1": {"from_its_crystal_eV": -0.99, "the_same_in_VASP_6.6.1_eV": -0.92, "charge_correction_in_that_eV": 0.24, "film's_bonds_changed": {"made": {"B–N": 1}}, "neighbours_Å": "N 2.04, C 2.21, B 2.24, N 2.34", "guest's_Bader_charge_e": 0.92, "cell's_moment_μB": 0, "atoms_within_3.6_Å_of_the_guest_xyz": "N 1.28 1.39 -0.77; C 0.74 1.00 1.83; B 1.58 1.44 0.69; N 0.17 -1.89 1.37; Si 0.30 -0.60 2.59; H -0.77 -2.29 1.36; B 1.21 -2.82 0.87; Si 2.57 1.09 -1.94; Si 1.10 2.99 -1.52"}, "cell 2": {"from_its_crystal_eV": -1.59, "charge_correction_in_that_eV": 0.27, "film's_bonds_changed": {"broken": {"B–N": 1}, "made": {"B–N": 3}}, "neighbours_Å": "N 2.13, N 2.14, N 2.23, N 2.30", "guest's_Bader_charge_e": 0.9, "cell's_moment_μB": 0, "atoms_within_3.6_Å_of_the_guest_xyz": "N 0.10 1.35 -1.64; N -0.73 1.94 0.52; N 1.92 -0.41 1.06; N -2.14 -0.14 -0.82; B 0.22 2.33 -0.56; Si -1.55 0.97 -2.00; N -0.60 -1.95 -1.81; B -0.84 -0.51 2.65; Si -2.00 -1.83 -0.79; B 2.07 -1.81 0.83; N 0.15 0.50 2.86; H 0.71 1.41 -2.45; H -2.92 0.24 -0.30; B 1.69 0.51 2.39; Si -0.50 1.99 2.28; N 1.84 1.83 1.64; N -1.82 -2.36 0.82; Si 2.86 1.01 0.60; N -0.38 -1.88 2.66; H -0.05 -2.80 -1.78; N -2.34 -0.32 2.35; Si -2.23 2.73 0.05; B -2.79 -1.52 1.67"}, "cell 3": {"from_its_crystal_eV": -1.66, "charge_correction_in_that_eV": 0.25, "film's_bonds_changed": "none", "neighbours_Å": "N 2.01, N 2.04, N 2.06, N 2.25", "guest's_Bader_charge_e": 0.89, "cell's_moment_μB": 0, "atoms_within_3.6_Å_of_the_guest_xyz": "N -0.31 1.98 -0.18; N 0.06 -1.86 0.84; N -0.06 -1.13 -1.72; N -2.23 0.34 0.02; H 0.41 2.10 -0.89; B -1.61 1.46 -0.90; Si -0.61 -2.42 -0.70; B -2.17 0.47 1.50; B 1.43 -2.37 0.65; N -1.41 0.82 -2.40; B -0.81 -0.41 -2.76; B 1.25 -1.74 -1.97; C 2.26 -1.74 -0.72; N -1.97 -0.72 2.34; Si -1.01 -2.16 2.14; H 1.29 1.81 2.46; B 3.28 -0.50 -0.58; Si 0.09 3.24 0.98"}}}}, "charges_with_no_value": {"0": "In r²SCAN an electron lies in the film, away from the guest, in most or all of the cells."}, "doubts": ["Some of these results are doubtful; see the notes after them."], "notes_on_the_results": {"doubts": ["At charge +1 in cell 1, the guest binds to or undoes a flaw of the cell's own (B with 2 bonds, C with 3 bonds), which may hold some of the charge, and may be rarer in a real film.", "At charge +1 in cell 1, the film ends 0.05 eV lower in r²SCAN once the guest is taken out again, and that gain isn't counted.", "At charge +1 in cell 2, the guest binds to or undoes a flaw of the cell's own (N with 2 bonds), which may hold some of the charge, and may be rarer in a real film.", "At charge +1 in cell 2, a site that was lower only by the film's own settling was passed over.", "At charge +1 in cell 2, the film ends 1.31 eV lower in r²SCAN once the guest is taken out again, and that gain isn't counted."]}, "run_times": ["relaxations with a learned potential, and not DFT, 12 runs (125 atoms): 5 to 32 s each on one shared H100.", "relaxations at each charge, in r²SCAN at the searches' cutoff, in our DFT code, 3 runs (125 atoms): 482 to 1,038 s each on 8 vCPUs (AMD EPYC, Intel Xeon).", "single points in r²SCAN, then r²SCAN+rVV10, then PBEsol, with the search for lower states, in our DFT code, 6 runs (124 to 125 atoms): 41 to 141 s each on 8 vCPUs (AMD EPYC, AMD EPYC 9755, Intel Xeon).", "single points in HSE06, then DD-PBE0, with the search for lower states, in our DFT code, 5 runs (124 to 125 atoms): 13 to 26 s each on one H200.", "relaxations of the film with the guest taken out, in r²SCAN at the searches' cutoff, in our DFT code, 4 runs (124 atoms): 55 to 119 s each on 4 vCPUs (AMD EPYC, AMD EPYC 9755).", "single points in r²SCAN, with the search for lower states, in our DFT code, 3 runs (124 atoms): 46 to 105 s each on 8 vCPUs (AMD EPYC, AMD EPYC 9755, Intel Xeon).", "relaxations at each charge, in r²SCAN at the searches' cutoff, in our DFT code: 2 s on 4 vCPUs (AMD EPYC).", "single points in HSE06, then DD-PBE0, with the search for lower states, in our DFT code (125 atoms): 19 s on one H100.", "the free atom in r²SCAN, in our DFT code (1 atoms): 29 s on 8 vCPUs (AMD EPYC).", "the free atom in r²SCAN+rVV10, in our DFT code (1 atoms): 35 s on 8 vCPUs (AMD EPYC).", "the free atom in PBEsol, in our DFT code (1 atoms): 17 s on 8 vCPUs (AMD EPYC).", "the free atom in HSE06, in our DFT code (1 atoms): 22 s on 8 vCPUs (AMD EPYC).", "the free atom in DD-PBE0, in our DFT code (1 atoms): 35 s on 8 vCPUs (AMD EPYC).", "the guest's own crystal, relaxed in r²SCAN, in our DFT code (1 atoms): 8 s on 8 vCPUs (AMD EPYC).", "the guest's own crystal, relaxed in r²SCAN+rVV10, in our DFT code (1 atoms): 10 s on 8 vCPUs (AMD EPYC).", "the guest's own crystal, relaxed in PBEsol, in our DFT code (1 atoms): 7 s on 8 vCPUs (AMD EPYC)."]}